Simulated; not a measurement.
{"formula": "MgRuSn", "space_group": "I4mm", "property": "plasma frequency and Fermi velocity", "method": {"name": "r²SCAN", "program": "The DFT code and BoltzTraP2 26.3.1", "known_error": "In our tests on 28 metals, its plasma frequencies missed the measured ones by 13% in the median and were mostly too high, most of all in the magnets Fe and FeSn, at 1.7 and 2.6 times the measured."}, "notes": ["BoltzTraP2 interpolated the bands from 851 irreducible k-points. The sums over the Fermi surface are at 300 K, without spin–orbit coupling. The plasma frequency is Drude's, unscreened. All electrons are taken to have one mean free path λ, which isn't calculated. Correlations that make electrons heavier are left out."], "caution": "Some of these results are doubtful; see the notes after them.", "values": {"plasma_frequency_eV": 1.08, "rms_fermi_velocity_1e5_m_per_s": 2.86, "resistivity_times_mean_free_path_1e-16_ohm_m2": 152, "lowest_plasma_frequency_eV": 0.95, "highest_plasma_frequency_eV": 1.31, "resistivity_times_mean_free_path_along_best_axis_1e-16_ohm_m2": 118, "resistivity_times_mean_free_path_along_worst_axis_1e-16_ohm_m2": 177}, "structure": {"cell": {"a": 3.346, "c": 9.168}, "sites": [["Mg", "2a", 0, 0, 0], ["Ru", "2a", 0, 0, 0.3424], ["Sn", "2a", 0, 0, 0.6883]], "relaxed_in": "r²SCAN", "starting_structure": "a calculated one from the Open Quantum Materials Database"}, "ground_state": {"method": "r²SCAN", "program": "dft", "energy_above_hull_meV_per_atom": 18, "magnetic_order": "none"}, "notes_on_the_results": {"notes": ["The plasma frequency is 0.95 eV in the ab plane and 1.31 along c, with a root mean square of 1.08. On their own k-mesh, these sums have 0.093 states per eV and atom at the Fermi level.", "The resistivity times λ is 177 × 10⁻¹⁶ Ω m² in the ab plane and 118 along c, with a harmonic mean of 152.", "In this method it has few carriers, whose number rests on a slight overlap of the bands, so these figures are only rough.", "The remaining notes are on the crystal's structure and ground state.", "The crystal lies 18 meV per atom above another structure of this formula, one from OQMD in space group P4/nmm.", "Spin–orbit coupling takes the ground state's density of states at the Fermi level from 0.09 to 0.07 per eV per atom."]}, "run_times": {"this_property": ["r²SCAN single point with band energies, 5 runs (3 atoms, 864 k-points): from 11 s (bands at 153 k-points) to 24 s (bands at 851 k-points) on 4 vCPUs (Intel Xeon), summing to 84 s.", "BoltzTraP2, band interpolation and Boltzmann transport, 3 runs (3 atoms, 2 bands): from 4 s (153 irreducible k-points) to 6 s (851 irreducible k-points) on 4 vCPUs, summing to 14 s.", "Together these used 6.5 vCPU-minutes."]}}